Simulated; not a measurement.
{"formula": "VPd9Bi2", "space_group": "P4/mmm", "property": "magnetic ground state among collinear orders", "method": {"name": "r²SCAN", "program": "dft", "known_error": "On metals of V to Ni other than oxides and halides in our tests, it told rightly whether a magnet has a net moment or is an antiferromagnet in 82 of 96, made strong magnets' net moments 14% too large on average, and gave moments to 13 of 22 that have no magnetic order. Its competing phases and elements may have used any of our builds. Put on one zero, their energies agreed within 0.13 meV per atom in nine of ten, but about one magnetic run in fifty ended in another state."}, "notes": ["The moments are spins alone, and a site's is that within a sphere whose radius is about 0.4 of its atom's shortest bond.", "The values with spin–orbit coupling rest on a further run, with no atom moved and the spins started along c. All the others leave it out.", "Plain r²SCAN's moments in the antiferromagnetic metals that we tested were about right where the measured ones are large, but 1 to 2 μB too high where those are about 2 μB or less. Plain r²SCAN also gives moments, small or large, to many metals that have no magnetic order."], "caution": "Some of these results are doubtful; see the notes after them.", "values": {"magnetic_order": "antiferromagnetic", "kind_of_order_is_decided_in_this_method": true, "net_moment_μB_per_formula_unit": 0.0, "site_moments_μB": {"V": [1.92, -1.92]}, "with_spin_orbit": {"sizes_of_spin_moments_μB": {"V": 1.89}}, "without_it_on_the_same_k_points": {"sizes_of_spin_moments_μB": {"V": 1.92}}, "list_of_orders": [{"order": "the ground state's order (spins opposed in all of the V–V pairs at 4.03 Å and all at 12.09 Å)", "energy_meV_per_magnetic_atom": -32}, {"order": "spins opposed in all of the V–V pairs at 4.03 Å and none at 12.09 Å", "energy_meV_per_magnetic_atom": -22}, {"order": "spins opposed in none of the V–V pairs at 4.03 Å and all at 12.09 Å", "energy_meV_per_magnetic_atom": -14.8}, {"order": "parallel spins", "energy_meV_per_magnetic_atom": 0}]}, "structure": {"cell": {"a": 4.031, "c": 12.088}, "sites": [["V", "1a", 0, 0, 0], ["Pd", "1c", 0.5, 0.5, 0], ["Pd", "2e", 0, 0.5, 0.5], ["Pd", "2h", 0.5, 0.5, 0.3289], ["Pd", "4i", 0, 0.5, 0.1526], ["Bi", "2g", 0, 0, 0.3257]], "relaxed_in": "r²SCAN", "starting_structure": "a calculated one from the Alexandria database"}, "ground_state": {"method": "r²SCAN", "program": "dft", "energy_above_hull_meV_per_atom": 18}, "notes_on_the_results": {"notes": ["By their coarse meshes of k-points, the list's energies can be several meV off.", "Spins are opposed in all of the V–V pairs at 4.03 Å and in none at 5.70 Å. The spins form alternating (111) layers, 2.8 Å apart.", "This is the lowest state found from seven collinear starts. The list's distances and energies, per V, are from rougher runs with fewer k-points, on the structure relaxed from parallel spins. With the full k-points, and relaxed only where that promised a gain, this state lies 26 meV per V below parallel spins. Relaxing this order promised next to no gain, so its structure is the one to which the parallel start relaxed. The list leaves out further states, from +18.7 up."]}}